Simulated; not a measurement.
{"material": "amorphous Si₇₀B₁₅La₁₅ oxide", "nominal_atomic_percent": {"B": 5.26, "La": 5.26, "O": 64.91, "Si": 24.56}, "how_its_cells_were_made": "The learned potential PET-MAD-S 1.6 cooled 6 melts of about 98 atoms (starting temperature 4100 to 4400 K) at 110 to 120 K/ps, with its pressure corrected to DFT's, to 45% of their starting temperature, and then to 300 K in a few ps. VASP, in r²SCAN+rVV10 without spin, then relaxed each glass's atoms and volume at 0 K. Springs kept the hot anions from pairing. So fast a quench leaves more disorder than a real glass has, and the composition may really crystallise or unmix.", "cell": "Number 6 of 6. One cell's values scatter about the glass's.", "atoms_in_the_cell": {"B": 5, "La": 5, "O": 65, "Si": 25}, "structure": {"method": "A learned potential's quench, last relaxed in r²SCAN+rVV10 by our DFT code.", "cubic_cell_side_angstrom": 11.198, "positions_angstrom": {"B": [[3.57, 5.15, 8.26], [3.53, 4.37, 3.8], [8.42, 3.92, 1.48], [8.42, 8.36, 4.57], [4.45, 0.54, 8.16]], "La": [[0.4, 9.19, 5.93], [1.78, 7.73, 0.99], [0.78, 10.26, 9.37], [6.12, 8.9, 1.91], [9.9, 10.21, 2.91]], "O": [[4.06, 8.21, 8.91], [9.8, 11.03, 5.38], [9.75, 0.95, 1.9], [3.22, 5.47, 4.58], [3.23, 10.55, 4.57], [5.55, 9.65, 5.48], [9.11, 0.65, 7.95], [5.88, 9.09, 10.4], [4.4, 11.13, 9.39], [3.63, 6.56, 0.27], [3.22, 1.14, 1.75], [10.46, 8.77, 8.09], [6.28, 8.24, 7.83], [7.1, 5.29, 6.63], [2.63, 6.14, 8.29], [4.76, 4.29, 3.21], [2.6, 3.36, 3.69], [5.08, 1.16, 5.19], [8.83, 8.27, 10.12], [1.02, 9.67, 3.45], [7.08, 0.04, 9.71], [0.86, 6.6, 5.49], [9.52, 5.75, 5.69], [7.57, 7.69, 5.67], [9.53, 4.2, 9.04], [8.54, 2.07, 10.09], [5.27, 11.04, 3.08], [10.74, 9.09, 0.65], [7.34, 4.02, 2.34], [2.68, 8.07, 4.63], [1.73, 2.11, 5.79], [5.75, 3.16, 6.71], [5.7, 0.73, 7.64], [1.3, 2.14, 8.47], [1.44, 6.46, 2.86], [0.33, 4.17, 4.96], [1.99, 8.69, 7.46], [9.59, 10.79, 10.25], [0.75, 2.29, 1.12], [8.67, 6.85, 7.95], [3.24, 3.89, 8.64], [1.65, 0.02, 11.2], [9.68, 3.55, 1.92], [5.64, 2.19, 1.87], [5.37, 11.12, 0.61], [5.31, 4.47, 0.59], [7.8, 10.04, 6.75], [6.02, 6.8, 1.47], [10.68, 6.49, 9.55], [0.9, 11.18, 7.16], [3.42, 9.04, 2.28], [0.15, 5.0, 7.44], [0.21, 2.1, 3.56], [5.87, 6.54, 10.04], [0.88, 4.29, 9.88], [8.21, 4.27, 0.15], [7.7, 9.07, 3.72], [9.73, 8.25, 4.67], [8.21, 9.67, 1.1], [4.85, 5.36, 7.84], [1.68, 8.15, 9.91], [6.94, 3.94, 8.96], [2.7, 2.45, 10.71], [3.35, 0.89, 7.47], [7.61, 1.35, 5.95]], "Si": [[2.04, 1.43, 0.62], [4.79, 0.85, 1.83], [4.8, 10.88, 4.65], [2.55, 7.74, 8.6], [2.05, 6.59, 4.31], [6.67, 8.98, 6.46], [9.31, 9.41, 11.18], [10.92, 4.99, 9.0], [10.65, 2.24, 2.1], [5.56, 7.92, 9.28], [5.75, 3.81, 2.0], [6.08, 1.65, 6.36], [11.09, 5.37, 5.9], [2.59, 9.37, 3.61], [8.68, 0.19, 6.44], [5.69, 10.7, 10.28], [1.23, 2.92, 4.48], [5.15, 6.09, 0.31], [2.02, 3.21, 9.46], [8.27, 6.34, 6.51], [8.57, 0.59, 9.47], [1.79, 1.29, 7.16], [8.27, 3.65, 9.87], [9.7, 7.64, 8.92], [6.16, 4.43, 7.62]]}}, "density": {"method": "The volume that VASP's r²SCAN+rVV10 gave after the learned potential's quench.", "known_error": "It was 4% from the measured density (root mean square) in 45 oxide glasses and dense films.", "g_per_cm3": 2.95}, "thermal_conductivity": {"method": "Calculated by the harmonic theory of Allen and Feldman, in r²SCAN+rVV10 without spin, by our plane-wave PAW DFT code. That relaxed the cell's atoms again at its volume, to 0.003 eV/Å, and found its force constants by perturbation theory, at 500 eV and Γ. They were interpolated to 4×4×4 wavevectors, with the long-ranged forces of the Born charges. A mode's diffusivity sums its couplings to the others by the heat flux, and we gave that sum's delta function a Gaussian's standard deviation of 1.4 meV, which is four spacings of the lower half of the modes. The modes have Bose–Einstein statistics, and the structure is frozen at every temperature. Anharmonicity, the long free paths of sound waves, any electrons' heat and a film's interfaces are left out.", "known_error": "It usually reads low, and it failed its check on films. For about 55 bulk oxide glasses at room temperature, it gave a median 0.8 of the measured value, and 0.65 to 1.1 for eight in ten. About a quarter of those were measured as diffusivities, which we multiplied by our own heat capacities. For 19 oxide and nitride films the median was 0.8 too, but that range was 0.5 to 1.6, and it predicted the changes between one laboratory's films no better than assuming none. In–Zn and In–Ga–Zn oxides read 0.45 to 0.75, and no oxide of Hf or Zr could be checked. Other temperatures are nearly unchecked, and the cold values can be much lower still, as Si₃N₄'s was at 100 K.", "at_300_k_w_per_m_k": 0.772, "along_x_y_and_z_at_300_k_w_per_m_k": [0.795, 0.794, 0.726], "by_temperature_w_per_m_k": {"100 K": 0.392, "150 K": 0.536, "200 K": 0.639, "250 K": 0.715, "300 K": 0.772, "400 K": 0.851, "500 K": 0.902, "600 K": 0.936}}, "dielectric_response": {"method": "Perturbation theory in r²SCAN+rVV10 by our DFT code, on a shifted 2×2×2 mesh, with the ions' part from the harmonic modes at Γ. One soft mode can dominate that part in a cell.", "known_error": "These weren't themselves checked against measurements. In 356 oxide cells both constants were a median 2% above those of a method in VASP, whose static constant erred by about 25% against measured oxides. That one was 1.6 to 1.8 times too high for five of nine films with much La or Zr, and only 0.4 to 0.6 of the four highest measured constants, those of Nb₂O₅, SrTa₂O₆, LaLuO₃ and a bismuth borate.", "electronic_dielectric_constant": 2.49, "static_dielectric_constant": 6.26, "mean_born_charges_e": {"B": 2.29, "La": 3.81, "O": -1.74, "Si": 3.31}}, "run_times": ["r²SCAN+rVV10 relaxation, perturbation theory with a field and Allen–Feldman sums in our DFT code (100 atoms): 465 s on 16 vCPUs (AMD EPYC)."]}